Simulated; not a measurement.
{"formula": "La4Ga2O9", "space_group": "P2_1/c", "property": "band gap", "method": {"name": "HSE06, without phonons or spin–orbit coupling, but for the values that name the coupling", "program": "dft"}, "values": {"band_gap_eV": 5.33, "gap_type": "direct", "valence_top_at": "Γ", "conduction_bottom_at": "Γ", "least_direct_gap_eV": 5.33, "band_gap_with_spin_orbit_eV": 5.32}, "structure": {"cell": {"a": 7.985, "b": 11.212, "c": 11.615, "beta": 109.49}, "sites": [["La", "4e", 0.0222, 0.0982, 0.2867], ["La", "4e", 0.1665, 0.6233, 0.5734], ["La", "4e", 0.336, 0.1242, 0.915], ["La", "4e", 0.4745, 0.5847, 0.1915], ["Ga", "4e", 0.1537, 0.1894, 0.6185], ["Ga", "4e", 0.2787, 0.6922, 0.8704], ["O", "4e", 0.0707, 0.0094, 0.8992], ["O", "4e", 0.0659, 0.7479, 0.883], ["O", "4e", 0.1369, 0.2281, 0.4626], ["O", "4e", 0.2039, 0.037, 0.6776], ["O", "4e", 0.2675, 0.7194, 0.2333], ["O", "4e", 0.2769, 0.5365, 0.8237], ["O", "4e", 0.285, 0.2182, 0.2487], ["O", "4e", 0.4246, 0.0017, 0.105], ["O", "4e", 0.4234, 0.7329, 0.0222]], "relaxed_in": "r²SCAN", "starting_structure": "a measured one from the Crystallography Open Database"}, "ground_state": {"method": "r²SCAN", "program": "dft", "energy_above_hull_meV_per_atom": 0, "band_gap_eV": 4.34, "magnetic_order": "none"}, "notes_on_the_results": {"notes": ["The gap with spin–orbit coupling is HSE06's, less the 0.01 eV that the coupling takes from the gap in r²SCAN on this structure."], "on_the_method": {"known_error": "In our tests on crystals other than halides to which it gave 4 to 6 eV, HSE06 missed 14 measured band gaps by 0.4 eV on average, nearly always too narrow, and 28 edges of absorption by as much, either way."}}, "run_times": {"this_property": ["HSE06 single point (60 atoms, 6 k-points): 38 s on 32 vCPUs (AMD EPYC).", "r²SCAN+SOC single point with band energies (60 atoms, 12 k-points, with a search for the band edges over many further k-points): 2.0 min on 16 vCPUs (AMD EPYC).", "Together these used 53 vCPU-minutes.", "Of these, the runs added for a study of the band edges with spin–orbit coupling (methods run: r²SCAN+SOC) used 32 vCPU-minutes.", "A calculation may also rest on runs that weren't added for it."]}}